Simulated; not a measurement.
{"formula": "Ba2Cu6P5", "space_group": "I4/mmm", "property": "Bader charges", "method": {"name": "r²SCAN, with Bader's analysis of the density", "program": "our DFT code", "known_error": "In our tests on over 100 crystals, our DFT code's and VASP's mean charges of an element differed by 0.01 e in the median, and by about 0.3 e at most, in perchlorates, where our DFT code's match a calculation with all the electrons."}, "notes": ["Sites are numbered by element in the order of the structure's list, and are given only where an element's atoms differ by 0.05 e or more.", "A Bader charge is not an oxidation state: in a salt it's usually smaller, and in an alloy it also counts how the atoms share the space.", "Our own script averages the atoms' charges, and gives any maximum of the density on a bond between two like atoms of a non-metal or metalloid to those atoms.", "Electrons between the atoms, as in an electride, count as an atom's unless the density has a maximum there."], "values": {"mean_charges_e": {"Ba": 1.34, "Cu": 0.28, "P": -0.88}, "charges_of_unlike_sites_e": {"P1": -0.62, "P2": -0.94, "P3": -0.95}, "mean_basin_volumes_Å3": {"Ba": 25.2, "Cu": 12.6, "P": 21.6}}, "structure": {"cell": {"a": 3.96, "c": 29.803}, "sites": [["Ba", "4e", 0, 0, 0.1475], ["Cu", "4d", 0, 0.5, 0.25], ["Cu", "8g", 0, 0.5, 0.0453], ["P", "2a", 0, 0, 0], ["P", "4e", 0, 0, 0.2913], ["P", "4e", 0, 0, 0.4148]], "relaxed_in": "r²SCAN", "starting_structure": "a calculated one, made by putting other elements into a structure from the Materials Project or the Crystallography Open Database and relaxing it with the learned potential PET-OMat"}, "ground_state": {"method": "r²SCAN", "program": "our DFT code", "energy_above_hull_meV_per_atom": 30, "magnetic_order": "none"}, "run_times": {"this_property": ["Our DFT code, r²SCAN single point with Bader charges (13 atoms, 400 k-points): 44 s on 4 vCPUs (AMD EPYC)."]}}